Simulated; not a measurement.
{"formula": "BaEu6H2Si3B6O26", "space_group": "P6mm", "property": "a calculation that gave no result", "of": {"calculation": "magnetocrystalline anisotropy", "settings": {"functional": "r2SCAN", "self-consistent": true}}, "method": {"name": "magnetocrystalline anisotropy, for the crystal as relaxed in r²SCAN", "program": "dft"}, "notes": ["The remaining notes are on the crystal's structure and ground state.", "r²SCAN puts Eu's filled 4f levels too high, which narrows the gap of a compound of divalent Eu or closes it, and its volume can be 5% too small. It also binds trivalent Eu too weakly, by about 0.6 eV for each Eu atom beyond its usual error, in our test against measurement.", "Beside the open 4f shell of trivalent Ce, Eu or Yb, the gap in r²SCAN usually opens at the 4f levels, and was 4 to 8 times too narrow in our tests on five oxides.", "r²SCAN can choose the wrong magnetic order, or give one to a crystal that really has none."], "caution": "The crystal's structure or ground state is in some doubt; see the notes after the results.", "structure": {"cell": {"a": 10.789, "c": 4.747}, "sites": [["Ba", "1a", 0, 0, 0.0089], ["Eu", "6e", 0.2156, 0.7844, 0.0136], ["H", "2b", "1/3", "2/3", 0.4401], ["Si", "3c", 0.5, 0, 0.5693], ["B", "6d", 0.2501, 0, 0.4991], ["O", "2b", "1/3", "2/3", 0.2354], ["O", "6d", 0.2614, 0, 0.7959], ["O", "6d", 0.3797, 0, 0.3523], ["O", "6e", 0.1262, 0.8738, 0.378], ["O", "6e", 0.4281, 0.5719, 0.7596]], "relaxed_in": "r²SCAN", "starting_structure": "a measured one from the Crystallography Open Database"}, "ground_state": {"method": "r²SCAN", "program": "dft", "energy_above_hull_meV_per_atom": 0, "magnetic_order": "ferromagnetic", "kind_of_order_is_decided_in_this_method": false}, "notes_on_the_results": {"notes": ["The anisotropy is not settled, since the spins' response to spin–orbit coupling comes out unstable. An unstable response may be the method's fault, or the calculated collinear order may be no minimum.", "The remaining notes are on the crystal's structure and ground state.", "Its Eu has a moment of about 6 μB, which marks it as trivalent, or nearly so. The real trivalent ion has no moment in its ground state, since its orbital moment, which is left out here, cancels its spin. r²SCAN also puts its one empty majority-spin 4f level at or just above the Fermi level, which closes any real gap or makes it far too narrow.", "The magnetic order is undecided, since the lowest states are too close to rank with confidence.", "The gap depends on the order: in r²SCAN and on the same k-points, another state, with opposed spins and no net moment, has a gap that is 0.07 eV wider."]}, "run_times": {"this_calculation": ["r²SCAN single point with force-theorem magnetic anisotropy, stopped by an error, 3 runs (44 atoms, 54 k-points, spin-polarised): 2.6 to 4.9 min each on 16 vCPUs (AMD EPYC), summing to 11 min."]}}